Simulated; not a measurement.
{"formula": "CsLaGeSe4", "space_group": "P2_1", "property": "electric field gradients and quadrupole couplings", "method": {"name": "r²SCAN+rVV10", "program": "dft", "known_error": "In our tests on 74 crystals, 83 quadrupole couplings of various elements lay typically 10% from the measured ones, and within 25% four times in five, though small ones can be far off."}, "notes": ["The gradients are for atoms at rest. Vzz is the tensor's principal value of largest size. A coupling is the size of eQVzz/h, for the isotope's tabulated quadrupole moment Q (Stone, IAEA, INDC(NDS)-0833, 2021). A site's number counts its element's sites in the structure's order.", "The remaining notes are on the crystal's structure and ground state.", "The gap in r²SCAN+rVV10 is typically 20 to 30% too narrow, by our tests."], "structure": {"cell": {"a": 6.832, "b": 7.13, "c": 9.756, "beta": 109.78}, "sites": [["Cs", "2a", 0.2409, 0, 0.4368], ["La", "2a", 0.2668, 0.982, 0.9499], ["Ge", "2a", 0.2972, 0.5133, 0.177], ["Se", "2a", 0.0845, 0.5603, 0.9327], ["Se", "2a", 0.1038, 0.509, 0.3329], ["Se", "2a", 0.4567, 0.2586, 0.7806], ["Se", "2a", 0.5025, 0.2406, 0.207]], "relaxed_in": "r²SCAN+rVV10", "starting_structure": "a calculated one from the Open Quantum Materials Database"}, "values": {"sites": {"Cs": {"Vzz_1e21_V_per_m2": 5.45, "asymmetry": 0.41, "isotope": "133Cs", "quadrupole_coupling_size_MHz": 0.452, "highest_NQR_line_MHz": 0.095}, "La": {"Vzz_1e21_V_per_m2": -6.66, "asymmetry": 0.37, "Vzz_axis": "at 59° to its shortest bond (to Se)", "isotope": "139La", "quadrupole_coupling_size_MHz": 33.2, "highest_NQR_line_MHz": 7.0}, "Ge": {"Vzz_1e21_V_per_m2": -2.23, "asymmetry": 0.56, "isotope": "73Ge", "quadrupole_coupling_size_MHz": 10.6, "highest_NQR_line_MHz": 1.72}, "Se1": {"Vzz_1e21_V_per_m2": 29.7, "asymmetry": 0.13}, "Se2": {"Vzz_1e21_V_per_m2": 35.9, "asymmetry": 0.18}, "Se3": {"Vzz_1e21_V_per_m2": 30.6, "asymmetry": 0.09}, "Se4": {"Vzz_1e21_V_per_m2": 31.2, "asymmetry": 0.07}}}, "ground_state": {"method": "r²SCAN+rVV10", "program": "dft", "energy_above_hull_meV_per_atom": 0, "magnetic_order": "none"}, "run_times": {"this_property": ["r²SCAN+rVV10 single point with electric field gradients (14 atoms, 90 k-points): 10 s on 16 vCPUs (AMD EPYC)."]}}